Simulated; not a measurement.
{"formula": "Ca4Ti3O10", "space_group": "Pbca", "property": "Seebeck coefficient against doping and temperature", "of": {"carriers": "electrons"}, "method": {"name": "Boltzmann equation at a constant relaxation time, on HSE06's bands without spin–orbit coupling, as our own script fitted them to its levels and r²SCAN's", "program": "The DFT code and BoltzTraP2 26.3.1", "known_error": "In our only tests with gaps over 1 eV in r²SCAN, on three oxides and TiCoSb, whose gaps reach 2.2 eV, it fell short of all 14 measured coefficients, typically by a third. Those tests were with spin–orbit coupling. Our checks add no k-points between the lines that a note describes, so a value can occasionally be off by several times what they show, above all where many bands cross near an edge, as in a supercell."}, "notes": ["Each mass is that of one parabolic band with as many electrons and the same conductivity or Seebeck coefficient.", "While one sign of carrier conducts, the coefficient depends on how the relaxation time changes with energy, and not on its length. The second set of values has scattering in proportion to the density of states, which in doped crystals missed measurements by more, nearly always falling short, and sometimes had the wrong sign.", "Doping only moves the Fermi level in the static crystal's bands, which is crude at 10²¹ per cm³. Phonon drag and polarons are left out, and whether the crystal can be so doped or so heated isn't calculated.", "The remaining notes are on the crystal's structure and ground state.", "The gap in r²SCAN is typically 20 to 30% too narrow, by our tests."], "caution": "Some of these results are doubtful; see the notes after them.", "structure": {"cell": {"a": 5.392, "b": 5.453, "c": 27.007}, "sites": [["Ca", "8c", 0.0056, 0.0391, 0.4304], ["Ca", "8c", 0.0073, 0.5408, 0.7949], ["Ti", "4a", 0, 0, 0], ["Ti", "8c", 0.0005, 0.0082, 0.8578], ["O", "8c", 0.0644, 0.5193, 0.2877], ["O", "8c", 0.0736, 0.5175, 0.5704], ["O", "8c", 0.2104, 0.7125, 0.1512], ["O", "8c", 0.2107, 0.7081, 0.8692], ["O", "8c", 0.2093, 0.7095, 0.9891]], "relaxed_in": "r²SCAN", "starting_structure": "a calculated one from the Materials Project"}, "values": {"net_doping_per_cm3": [1e+18, 1e+19, 1e+20, 1e+21], "seebeck_coefficient_microvolt_per_K": {"300 K": [-555, -358, -175, -38], "600 K": [-642, -444, -250, -85], "900 K": [-697, -499, -303, -133]}, "seebeck_coefficient_with_scattering_by_density_of_states_microvolt_per_K": {"300 K": [-488, -294, -128, -20], "600 K": [-591, -394, -205, -38], "900 K": [-641, -443, -248, -68]}, "seebeck_coefficient_by_axis_microvolt_per_K": {"a": {"300 K": [-556, -360, -177, -36], "600 K": [-644, -446, -251, -86], "900 K": [-699, -500, -305, -136]}, "b": {"300 K": [-556, -360, -176, -38], "600 K": [-642, -444, -250, -84], "900 K": [-696, -497, -302, -130]}, "c": {"300 K": [null, null, null, null], "600 K": [null, null, null, null], "900 K": [null, null, null, null]}}, "conductivity_over_relaxation_time_1e18_per_ohm_m_s": {"300 K": [0.031, 0.31, 3.1, 26], "600 K": [0.029, 0.29, 2.9, 24], "900 K": [0.026, 0.26, 2.6, 22]}, "conductivity_over_relaxation_time_by_axis_1e18_per_ohm_m_s": {"a": {"300 K": [0.04, 0.4, 4.0, 35], "600 K": [0.039, 0.39, 3.8, 32], "900 K": [0.035, 0.35, 3.5, 30]}, "b": {"300 K": [0.051, 0.51, 5.1, 44], "600 K": [0.048, 0.48, 4.8, 40], "900 K": [0.043, 0.43, 4.3, 36]}, "c": {"300 K": [null, null, null, null], "600 K": [null, null, null, null], "900 K": [null, null, null, null]}}, "fermi_level_above_the_conduction_band_bottom_eV": {"300 K": [-0.1, -0.03, 0.04, 0.22], "600 K": [-0.25, -0.13, 0.0, 0.2], "900 K": [-0.44, -0.26, -0.07, 0.17]}, "conductivity_mass_in_electron_masses": {"300 K": [0.91, 0.91, 0.91, 1.1], "600 K": [0.96, 0.97, 0.98, 1.2], "900 K": [1.1, 1.1, 1.1, 1.3]}, "seebeck_mass_in_electron_masses": {"300 K": [1.6, 1.6, 1.7, 1.3], "600 K": [1.6, 1.6, 1.6, 1.5], "900 K": [1.6, 1.6, 1.6, 1.7]}, "highest_power_factor_over_relaxation_time_1e10_W_per_m_K2_s": {"300 K": 9.9, "600 K": 22, "900 K": 39}, "doping_at_that_power_factor_per_cm3": {"300 K": 2e+20, "600 K": 3e+20, "900 K": 1e+21}, "seebeck_coefficient_at_that_power_factor_microvolt_per_K": {"300 K": -140, "600 K": -159, "900 K": -133}, "gap_of_these_bands_eV": 4.02}, "ground_state": {"method": "r²SCAN", "program": "dft", "energy_above_hull_meV_per_atom": 7, "magnetic_order": "none"}, "notes_on_the_results": {"notes": ["The bands are r²SCAN's, corrected by a fit to HSE06's own levels at 34 k-points. Near the edges the fit misses a point that is left out of it by about 6 meV, on average.", "The bands have a gap of 4.02 eV, against a gap of 2.87 eV in r²SCAN.", "These bands leave out spin–orbit coupling, which in so large a cell could need more than the 108 GiB of memory that we gave a run. It would change the coefficient wherever it splits or moves a band's edge. In the DFT code's r²SCAN, the bands have a gap of 2.86 eV with it, and a gap of 2.87 eV without.", "The sums count the calculated bands' states within 1.2 eV of the band edges, with BoltzTraP2's limit on the Fermi function's argument (fd._FD_XMAX) set to 60. For the second set, our script finds the mean squared velocity at each energy in bins of 0.005 meV, on up to eight randomly shifted k-meshes.", "BoltzTraP2 interpolated the bands from 540 k-points that symmetry leaves distinct, and misses further points near the edges by about 2 meV. The crystal's lattice planes lie up to 27.0 Å apart, so each k-point near a band edge was put on a line of 16 across the zone, at right angles to those planes. As a check, the sums were repeated with lines of half as many, and with a Fourier series that is smoother from one line to the next, each time with other random shifts. That changes the given tables of Seebeck coefficients and conductivities by 4% or less, with a coefficient's size taken as at least 86 μV/K and at most 500. Any that it changes by over 5%, or doesn't give, is null, as is an axis's coefficient wherever its conductivity is. So is any mass or power factor that rests on one, or itself changes by over 10%, or whose best doping isn't settled. The values along an axis are null wherever it conducts under 2% as well as the best, since the fit's errors of a few meV can exceed the bands' own dispersion along it.", "The values without an axis are for grains of all orientations side by side. It can conduct under 5% as well along c as it does at best, so the coefficient there is of little use.", "The highest power factor is sought among the dopings of 10¹⁷ to 10²¹ per cm³ that give the coefficient the carriers' own sign, and leave the Fermi level within 0.5 eV of the gap. At 900 K it is still rising at one of those limits."]}, "run_times": {"this_property": ["r²SCAN single point with band energies, 6 runs (68 atoms, 18 k-points): from 14 s (bands at 4 k-points) to 47 s (bands at 41 k-points) on 16 vCPUs (AMD EPYC), summing to 3.0 min.", "Gaussian-process model of a hybrid's correction to the bands, 3 runs: 1 to 2 s each on 4 vCPUs (Intel Xeon), summing to 5 s.", "HSE06 single point with band energies, 5 runs (68 atoms, 9 k-points, bands at 6 k-points, light settings): 36 to 45 s each on 32 vCPUs (AMD EPYC), summing to 3.4 min.", "r²SCAN single point with band energies, 9 runs (68 atoms, 18 k-points): from 91 s (bands at 51 k-points) to 3.9 min (bands at 50 k-points) on 16 vCPUs (Intel Xeon), summing to 20 min.", "BoltzTraP2, band interpolation and Boltzmann transport, 3 runs (68 atoms, 60 bands): from 67 s (300 irreducible k-points) to 4.8 min (540 irreducible k-points) on 4 vCPUs (Intel Xeon), summing to 9.4 min.", "Together these used 8.5 vCPU-hours."]}}